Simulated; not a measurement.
{"formula": "Sm3ReO8", "space_group": "P2_1/c", "property": "refractive index and optical absorption", "method": {"name": "r²SCAN by independent particles, moved to HSE06's gap, without excitons, local fields, phonons or spin–orbit coupling", "program": "our DFT code", "known_error": "We have no test with 4f electrons held in the core, and in our tests on 54 other crystals with direct gaps over 1.2 eV, it missed the refractive index measured below the gap by 3% on average."}, "notes": ["If p, d or f levels of Re form a band edge, spin–orbit coupling mixes them, which can brighten a weak or forbidden transition, though not one that parity forbids, and can shrink the spread between polarisations. The 4f electrons of Sm are held in the core, so every transition from or to them is missing, and the real crystal can absorb light below these onsets.", "The onsets share the error of HSE06's gap. In our tests on 25 oxides of early transition metals to which it gave 2 to 4 eV, HSE06 missed the measured gap, mostly an edge of absorption, by 0.4 eV on average, and was usually too wide.", "The remaining notes are on the crystal's structure and ground state.", "Sm is calculated as trivalent, with its 4f electrons held in the core, so their moment and levels are left out. Its PAW file is pslibrary's, regenerated with an added f projector that was set by agreement with VASP.", "Sm's empty 4f level may really lie below the conduction band, and narrow the gap.", "The gap in r²SCAN is usually too narrow, unless a real 4f level lies inside it.", "The ground state's values with spin–orbit coupling are our DFT code's without it, plus the changes that VASP finds in r²SCAN, since our DFT code can't add it with our PAW files that hold 4f electrons in the core."], "caution": "Some of these results are doubtful; see the notes after them.", "structure": {"cell": {"a": 7.341, "b": 6.1, "c": 14.688, "beta": 110.89}, "sites": [["Sm", "4e", 0.0966, 0.2402, 0.2011], ["Sm", "4e", 0.1614, 0.2017, 0.446], ["Sm", "4e", 0.3955, 0.6876, 0.3338], ["Re", "4e", 0.321, 0.7451, 0.0906], ["O", "4e", 0.0915, 0.6983, 0.9825], ["O", "4e", 0.1462, 0.0285, 0.8407], ["O", "4e", 0.1698, 0.6522, 0.1689], ["O", "4e", 0.1859, 0.5287, 0.827], ["O", "4e", 0.2515, 0.0415, 0.0957], ["O", "4e", 0.3769, 0.0486, 0.5896], ["O", "4e", 0.4714, 0.2043, 0.7895], ["O", "4e", 0.4745, 0.699, 0.5211]], "relaxed_in": "r²SCAN", "starting_structure": "a measured one from the Crystallography Open Database"}, "values": {"refractive_index_at_long_wavelengths": 2.33, "electronic_permittivity": 5.42, "refractive_index_at_589_nm": 2.46, "refractive_index_at_589_nm_by_polarisation": {"at 8° from c": 2.44, "nearly perpendicular to the bc plane": 2.47, "along b": 2.49}, "birefringence_at_long_wavelengths": 0.045, "birefringence_at_589_nm": 0.055, "abbe_number": 11, "onset_of_direct_absorption_at_1_per_μm_eV": 3.12, "onset_above_band_gap_eV": 0.07, "onset_of_direct_absorption_at_10_per_μm_eV": 3.38, "direct_absorption_at_589_nm_per_μm": 0, "efficiency_of_an_ideal_solar_cell_0.5_μm_thick_by_direct_absorption_percent": 3.2}, "ground_state": {"method": "r²SCAN", "program": "our DFT code", "energy_above_hull_meV_per_atom": 0, "magnetic_order_without_4f_moments": "none"}, "notes_on_the_results": {"notes": ["Every transition is moved up by 0.90 eV, which makes the least direct gap 3.09 eV, as in HSE06. The band gap in HSE06 is 3.04 eV, and without phonons nothing is absorbed between the two.", "The transition across r²SCAN's least direct gap, at Γ, is weak: its Kane energy 2|p|²/m is 0.08 eV, as a mean over polarisations. The first transition at that point whose mean Kane energy is 1 eV or more lies 1.44 eV higher.", "Some polarisation reaches 1 per μm at 3.09 eV, and at 3.19 eV all of them do, a spread of 0.10 eV. The first polarisation lies along b and the last at 10° from c, 90° apart.", "Up to 10 eV, the mean ε₂, smoothed by 0.1 eV, has peaks of 6.7 at 4.2 eV and 1.7 at 6.6 eV.", "Sunlight (AM1.5G) offers 1.6 mA/cm² above the band gap of 3.04 eV, of which a film 500 nm thick on a mirror, with no reflection at its front, absorbs 1.3. With only the radiative loss of a perfect absorber with that gap, a film's efficiency would be 3.2%.", "Spin–orbit coupling, which is left out, narrows the least direct gap by an estimated 0.12 eV, and may move the onsets by as much.", "The remaining notes are on the crystal's structure and ground state.", "Learned potentials relaxed some other structures of this formula and put them higher, and DFT didn't calculate them, so one may still be lower."]}, "run_times": {"this_property": ["Our DFT code, HSE06 single point with band energies (48 atoms, 18 k-points, bands at 8 k-points): 11 min on 32 vCPUs (AMD EPYC).", "Our DFT code, r²SCAN single point with independent-particle optics (48 atoms, 32 k-points, 16-point k-mesh for the optics, 407 bands, k·p interpolation between the k-points): 91 s on 16 vCPUs (AMD EPYC).", "Our DFT code, r²SCAN single point with independent-particle optics (48 atoms, 32 k-points, 1 k-point for the optics, 146 empty bands): 39 s on 16 vCPUs (AMD EPYC).", "Together these used 6.3 vCPU-hours."]}}